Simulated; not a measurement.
{"formula": "C2H5O2N", "space_group": "P3_1", "property": "refractive index and optical absorption", "method": {"name": "r²SCAN+rVV10 by independent particles, moved to HSE06's gap, without excitons, local fields, phonons or spin–orbit coupling", "program": "dft", "known_error": "In our tests on three crystals of molecules or rare-gas atoms the refractive index was 6 to 9% too high, partly because their relaxed cells are denser than the measured ones."}, "notes": ["The onsets rest on HSE06's gap, which is too narrow in such crystals, and leave out excitons, which lower a real edge and so take back much of that error, or reverse it. In our two tests, that gap lay 0.3 and 0.4 eV above the measured edge of absorption.", "Coordinates of k are in the reciprocal axes of the conventional cell.", "The remaining notes are on the crystal's structure and ground state.", "In a crystal of molecules, the gap in r²SCAN+rVV10 was typically 35 to 45% narrower than by G₀W₀ in our tests."], "structure": {"cell": {"a": 6.888, "c": 5.458}, "sites": [["C", "3a", -0.0024, 0.3924, 0], ["C", "3a", 0.4264, 0.0284, 0.9434], ["H", "3a", 0.0178, 0.2507, 0.593], ["H", "3a", 0.076, 0.5666, 0.3499], ["H", "3a", 0.0981, 0.8057, 0.0228], ["H", "3a", 0.1552, 0.0742, 0.0123], ["H", "3a", 0.5478, 0.2031, 0.9843], ["O", "3a", 0.0137, 0.232, 0.9111], ["O", "3a", 0.456, 0.4485, 0.2118], ["N", "3a", 0.0295, 0.2445, 0.402]], "relaxed_in": "r²SCAN+rVV10", "starting_structure": "a measured one from the Crystallography Open Database"}, "values": {"refractive_index_at_long_wavelengths": 1.61, "electronic_permittivity": 2.59, "refractive_index_at_589_nm": 1.62, "refractive_index_at_589_nm_by_polarisation": {"across c": 1.63, "along c": 1.62}, "birefringence_at_long_wavelengths": 0.005, "birefringence_at_589_nm": 0.007, "abbe_number": 66, "onset_of_direct_absorption_at_1_per_μm_eV": 7.02, "onset_above_band_gap_eV": 0.15, "onset_of_direct_absorption_at_10_per_μm_eV": 7.5, "direct_absorption_at_589_nm_per_μm": 0, "efficiency_of_an_ideal_solar_cell_0.5_μm_thick_by_direct_absorption_percent": 0.0}, "ground_state": {"method": "r²SCAN+rVV10", "program": "dft", "energy_above_hull_meV_per_atom": 89, "magnetic_order": "none"}, "notes_on_the_results": {"notes": ["Every transition is moved up by 1.35 eV, which makes the least direct gap 6.93 eV, as in HSE06. The band gap in HSE06 is 6.88 eV, and without phonons nothing is absorbed between the two.", "The transition across r²SCAN+rVV10's least direct gap, at a point near k = (0, 0, 0.32), is weak: its Kane energy 2|p|²/m is 0.02 eV, as a mean over polarisations (0.00 across c and 0.06 along c). The first transition at that point whose mean Kane energy is 1 eV or more lies 0.74 eV higher.", "The polarisations' onsets lie close together: their spread, from where one reaches 1 per μm to where all do, is 0.01 eV.", "Up to 14 eV, the mean ε₂, smoothed by 0.1 eV, has peaks of 3.0 at 8.0 eV, 2.2 at 10.2 eV and 2.7 at 13.4 eV."]}, "run_times": {"this_property": ["HSE06 single point with band energies (30 atoms, 36 k-points, bands at 3 k-points): 35 s on 16 vCPUs (Intel Xeon).", "r²SCAN+rVV10 single point with independent-particle optics (30 atoms, 80 k-points, 111 bands, k·p interpolation between the k-points): 26 s on 16 vCPUs (Intel Xeon).", "r²SCAN+rVV10 single point with independent-particle optics (30 atoms, 80 k-points, 1 k-point for the optics, 48 empty bands): 17 s on 16 vCPUs (Intel Xeon).", "Together these used 21 vCPU-minutes."]}}